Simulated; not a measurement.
{"formula": "CrPt3", "space_group": "Pm-3m", "property": "relaxed structure and ground state", "method": {"name": "r²SCANh", "program": "dft", "in_general": "The crystal is relaxed with density functional theory in a plane-wave PAW code, using r²SCANh, a hybrid of r²SCAN with a tenth of exact exchange, with spin. DFT starts from a learned potential's guess (PET-MAD or PET-OMat) where that lies near the starting structure, and from the starting structure too where the guess goes far. A few collinear magnetic orders are tried wherever a moment survives, and the relaxation keeps the starting symmetry unless such an order lowers it. All this is at 0 K, for perfectly ordered crystals, without zero-point energy, spin–orbit coupling, a Hubbard U or long-range dispersion forces. Here r²SCAN relaxes each crystal first and searches its magnetic orders. r²SCANh then relaxes it again on a coarser k-mesh, and its energy is corrected to the usual mesh by the change that r²SCAN shows between the two. That leaves an error of about 2 meV per atom in an insulator, and up to 20 in a metal. Where both functionals give a crystal no moments and a gap of over 0.15 eV, and r²SCAN shows that the coarser mesh displaces its structure, that is corrected in the same way.", "caveats": ["In a magnetic alloy or element, r²SCANh has several states of the d orbitals, and one of lower symmetry may lie below this one. In our tests in HSE06 one did in four of eight such metals, by 0.04 to 0.21 eV per atom. Opposed spins can themselves lower the symmetry and reach such a state, so the difference between the two orders may be off by as much."]}, "notes": ["In a magnetic alloy or element, r²SCANh has several states of the d orbitals, and one of lower symmetry may lie below this one. In our tests in HSE06 one did in four of eight such metals, by 0.04 to 0.21 eV per atom. Opposed spins can themselves lower the symmetry and reach such a state, so the difference between the two orders may be off by as much.", "r²SCANh began from r²SCAN's result, and ran on a coarser k-mesh. Its energy is corrected to the usual mesh by the change that r²SCAN shows between the two, which in a metal leaves it uncertain by 5 to 20 meV per atom."], "values": {"volume_Å3_per_atom": 14.78, "density_g_per_cm3": 17.9, "formation_energy_eV_per_atom": -0.343, "band_gap_eV": 0.0, "magnetic_order": "antiferromagnetic", "net_spin_moment_μB_per_formula_unit": 0.0, "largest_atomic_spin_moment_μB": 3.32}, "structure": {"cell": {"a": 3.896}, "sites": [["Cr", "1a", 0, 0, 0], ["Pt", "3c", 0, 0.5, 0.5]], "relaxed_in": "r²SCANh", "starting_structure": "a measured one from the Crystallography Open Database", "before_relaxation": {"space_group": "Pm-3m", "cell": {"a": 3.873}, "sites": [["Cr", "1a", 0, 0, 0], ["Pt", "3c", 0, 0.5, 0.5]]}}, "measured": ["Measured at an unlisted temperature: a = 3.873 Å (Bronger and Klemm, Zeitschrift für anorganische und allgemeine Chemie 319, 58, 1962; COD 1524103). The relaxed volume is 1.8% larger."], "notes_on_the_results": {"notes": ["Relaxed CrPt₃: space group Pm-3m, 4 atoms in the primitive cell, 14.78 Å³ per atom, 17.90 g/cm³", "Neighbours: Cr has 12 Pt at 2.75 Å [cuboctahedron]. Pt has 4 Cr at 2.75 Å and 8 Pt at 2.75 Å [cuboctahedron]. The shortest Cr–Cr distance is 3.90 Å.", "Formation energy: −0.343 eV per atom, from antiferromagnetic bcc Cr (space group Im-3m) and fcc Pt (space group Fm-3m, ferromagnetic in the lowest state that our search found in r²SCANh, unlike the real metal).", "Magnetism: antiferromagnetic, with no net moment. Spins are opposed in 1/6 of the Cr–Cr pairs at 3.90 Å and in 1/3 at 5.51 Å. The spins form (100) layers 3.9 Å apart, two up and two down. The moments within atomic spheres, whose radii are about 0.4 of each atom's shortest bond and so grow with it, are Cr ±3.32; Pt ±0.12 and 0.00 μB. r²SCAN searched the magnetic orders from five collinear starts, and its best with opposed spins was then relaxed in r²SCANh, as were parallel spins. In r²SCANh it lies 34 meV per Cr below them, give or take 80 on these k-meshes, which is too little to rank them. In r²SCAN itself, the best order with opposed spins lies 3.1 meV per Cr below parallel spins.", "This order strains the crystal by up to 0.4% and shifts atoms by up to 0.04 Å, which is averaged out in the structure above.", "r²SCAN had relaxed the crystal to 14.82 Å³ per atom.", "Band gap (r²SCANh): none, so it is a metal."]}, "run_times": {"this_calculation": ["r²SCAN single point, 12 runs (spin-polarised): from 5 s (4 atoms, 128 k-points) to 39 s (8 atoms, 432 k-points, light settings) on 4 vCPUs (Intel Xeon), summing to 3.8 min.", "r²SCAN single point, 4 runs (16 atoms, spin-polarised): from 14 s (256 k-points, light settings) to 32 s (392 k-points) on 16 vCPUs (AMD EPYC), summing to 88 s.", "r²SCAN relaxation, 2 runs (spin-polarised, 4 steps): 9 s (4 atoms, 686 k-points) and 9 s (8 atoms, 7×7×7 k-mesh) on 4 vCPUs (Intel Xeon).", "r²SCAN relaxation, 2 runs (spin-polarised): 6 s (4 atoms, 3,456 k-points, 4 steps) and 44 s (16 atoms, 196 k-points, 5 steps) on 16 vCPUs (AMD EPYC).", "r²SCAN relaxation (8 atoms, 7×7×7 k-mesh, spin-polarised, 5 steps): 36 s on 16 vCPUs (AMD EPYC).", "r²SCAN single point, 2 runs (8 atoms, 9×9×9 k-mesh, spin-polarised): 15 to 27 s each on 16 vCPUs.", "r²SCANh single point, 2 runs (16 atoms, 128 k-points, spin-polarised): 6.3 to 13 min each on 32 vCPUs (Intel Xeon).", "r²SCANh single point, 2 runs (4 atoms, 8×8×8 k-mesh, spin-polarised): 59 to 74 s each on 16 vCPUs (AMD EPYC).", "r²SCANh relaxation (16 atoms, 128 k-points, spin-polarised, 4 steps): 28 min on 32 vCPUs (Intel Xeon).", "r²SCANh relaxation (4 atoms, 8×8×8 k-mesh, spin-polarised, 4 steps): 2.8 min on 16 vCPUs (AMD EPYC).", "Together these used 27 vCPU-hours."]}}